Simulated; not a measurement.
{"formula": "InSbS", "space_group": "C2/m", "property": "point defect", "of": {"defect": "interstitial H"}, "method": {"name": "DD-RSH-CAM supercell at one k-point, with the atoms held where r²SCAN+rVV10 left them after a search in PBEsol, and corrected for its size", "program": "Our DFT code for the hybrid's energies, with VASP 6.6.1 for the search and the defect's orbitals, our DFT code for the band gap and the permittivities, and pydefect 0.10.1 for the correction", "known_error": "Hydrogen's levels were 0.13 eV from measured ones on average in eight semiconductors. Those checks against measurement, and any on this hybrid's levels in the notes, took its energies from VASP, and weren't repeated with our DFT code's, which are used here."}, "notes": ["Charges from +1 to −1 were calculated, in a supercell of 48 atoms whose images lie 11.2 Å apart. There, at one mean-value k-point, away from Γ, VASP relaxed 13 defect structures with PBEsol, and then, with r²SCAN+rVV10, the best at each charge that the defect held. A relaxation stops, often at its first step in the second functional, once it is predicted to gain under 4 meV more in the first or 8 meV in the second, and that gain is counted. One that runs out of steps may have up to 50 meV left. The size correction (after Kumagai and Oba) uses a static permittivity of 7.8 to 12.8 by axis.", "Only its likeliest places were calculated, so a lower one may have been missed. Only the nearest neighbours are listed, so longer bonds may be left out.", "The remaining notes are on the crystal's structure and ground state.", "Without spin–orbit coupling, a narrow gap in r²SCAN+rVV10 of a compound of Sb, Te, Hg or Tl can be too wide as well as too narrow."], "caution": "The crystal's structure or ground state is in some doubt; see the notes after the results.", "structure": {"cell": {"a": 12.235, "b": 3.984, "c": 7.87, "beta": 112.81}, "sites": [["In", "4i", 0.176, 0, 0.1063], ["Sb", "4i", 0.1584, 0, 0.448], ["S", "4i", 0.3891, 0, 0.1122]], "relaxed_in": "r²SCAN+rVV10", "starting_structure": "a calculated one from the Alexandria database"}, "values": {"host_band_gap_eV": 1.53, "stable_charges": [1, -1], "transition_levels": [{"charges": "+1/-1", "above_valence_band_eV": 1.01, "below_conduction_band_eV": 0.52}]}, "ground_state": {"method": "r²SCAN+rVV10", "program": "our DFT code", "energy_above_hull_meV_per_atom": 57, "magnetic_order": "none"}, "notes_on_the_results": {"notes": ["VASP then ran DD-RSH-CAM on three of the defect's structures and on the perfect cell, with the atoms held. Those are the states that were stable in r²SCAN or might become so, and the hybrid hasn't tested any other charge. The valence-band top is the perfect cell's highest level, moved by r²SCAN's step from its k-point to the true top, and the gap of 1.5 eV is DD-RSH-CAM's by our DFT code. These values leave out spin–orbit coupling, which narrows the ground state's gap by 0.06 eV. DD-RSH-CAM's share of exact exchange falls from 100% at short range to 12% at long range, which is the inverse of the crystal's electronic permittivity, and is half way between at 0.4 Å. Our DFT code then ran each of VASP's DD-RSH-CAM supercells again, with its own PAW files, starting from VASP's spins, and sought no other spin. The hybrid's energies and forces, the potentials for its size corrections and the perfect cell's levels are all our DFT code's. VASP's runs give only the shapes and heights of the defect's orbitals, which decide whether a state counts, and the atoms' shares of the spin.", "As the Fermi level rises through the gap, the defect's charge goes from +1 to −1. (+1/−1) lies 1.01 eV above the valence-band top and 0.52 eV below the conduction-band bottom. It takes more than one electron at once (negative U), and there the charge 0 lies 0.27 eV higher.", "Counting from the valence-band top, the study from r²SCAN+rVV10's energies, in HSE06's gap of 1.4 eV, has (+1/−1) at 0.80 eV. That puts (+1/−1) 0.61 eV below HSE06's conduction-band bottom.", "At a charge of +1, it has 1 S at 1.36 Å. At a charge of −1, it has 1 Sb at 1.82 Å.", "The remaining notes are on the crystal's structure and ground state.", "The crystal lies 57 meV per atom above another structure of this formula, one from our own calculations in space group Pnma."]}, "run_times": {"this_property": ["Our DFT code, r²SCAN DFPT permittivity and Born charges with their ground state (6 atoms, 108 k-points, further k-points of its own for the field's response): 33 s on 16 vCPUs (AMD EPYC).", "Our DFT code, RPA@r²SCAN dielectric matrix at one q-point with its ground state (6 atoms, 3 k-points, 738 empty bands, 150 eV screening cutoff): 32 s on 16 vCPUs (Intel Xeon).", "Our DFT code, DD-RSH-CAM single point (6 atoms, 108 k-points): 2.3 min on 16 vCPUs (Intel Xeon).", "Our DFT code, DD-RSH-CAM's screened stand-in single point with band energies (6 atoms, 108 k-points, bands at 5 k-points): 2.3 min on 16 vCPUs (AMD EPYC).", "Our DFT code, r²SCAN single point, 2 runs (6 atoms): 3 s (60 k-points) and 10 s (240 k-points) on 4 vCPUs.", "Our DFT code, r²SCAN single point with band energies (6 atoms, 60 k-points, bands at 114 k-points): 4 s on 16 vCPUs (AMD EPYC).", "Our DFT code, r²SCAN single point with band energies, 4 runs (6 atoms): from 3 s (60 k-points, bands at 11 k-points) to 12 s (108 k-points, bands at 4 k-points) on 4 vCPUs, summing to 24 s.", "Our DFT code, HSE06 single point with band energies (6 atoms, 108 k-points, bands at 5 k-points): 82 s on 16 vCPUs (AMD EPYC).", "Our DFT code, r²SCAN DFPT Γ-point phonons, permittivity and Born charges with their ground state (6 atoms, 108 k-points, further k-points of its own for the field's response): 32 s on 16 vCPUs (AMD EPYC).", "pydefect, finite-size charge corrections, 17 runs: 2 to 4 s each on 4 vCPUs, summing to 49 s.", "Our DFT code, DD-RSH-CAM single point of a supercell, 4 runs (1 k-point): from 2.7 min (48 atoms) to 7.6 min (49 atoms, spin-polarised) on 4 vCPUs (Intel Xeon), summing to 17 min.", "Its runs, timed or not, include those on the perfect crystal, and the semilocal search for the defect's structures."]}}